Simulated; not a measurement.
{"formula": "TiF4", "space_group": "Pnma", "property": "phonon spectrum", "method": {"name": "harmonic phonons by finite displacements in r²SCAN+rVV10", "program": "The DFT code for the forces and phonopy 4.13 for the interpolation, with our own scripts for the force constants and sums", "known_error": "In our tests of r²SCAN on insulators without moments, the highest optical frequency at Γ, without any longitudinal shift, was typically 1.3% from the measured one (91 crystals) and the entropy at 298 K 1.2% (62), with nine in ten within about 6 and 4%, but one soft polar mode was 30% too low."}, "notes": ["The force constants are from frozen waves at 8 distinct wavevectors, on a superlattice that is at least 7 Å across.", "The LO–TO splitting is from Born charges and ε∞ found by perturbation theory with r²SCAN.", "The optical frequencies at Γ are without the shift of the longitudinal modes.", "The sums over the modes are given whether or not the crystal survives to each temperature, and leave out anharmonicity and thermal expansion.", "An instability between the calculated wavevectors could be missed, as could a weak one to a uniform strain.", "The Debye temperature is that of a Debye spectrum with the same mean frequency, and can lie far from the usual one, which rests on the sound waves.", "The dispersion's lines are in the reciprocal axes of the conventional cell, and run from Γ up to the wave that doubles the primitive cell. A point with * is interpolated, which is least sure for the lowest branches, and can make a real mode imaginary. At ζ = 0 the longitudinal modes have their shift for that direction. On a superlattice under 10 Å across, a low mode with * can be off by half or more, as one was in our test of HfVGe. Only the lowest and the highest modes are listed, and … stands for the rest.", "Wavevectors q are in the reciprocal axes of the conventional cell.", "The remaining notes are on the crystal's structure and ground state.", "A real form can lie above another if it is made at high pressure or temperature. DFT can also misrank two forms, as r²SCAN puts rutile above anatase, and hcp Co above bcc.", "The gap of a halide in r²SCAN+rVV10 is typically 25 to 35% too narrow, by our tests."], "caution": "Some of these results are doubtful; see the notes after them.", "values": {"has_imaginary_modes": null, "highest_frequency_cm-1": 842, "optical_frequencies_at_gamma_cm-1": [23, 30, 32, 35, 36, 37, 46, 48, 48, 51, 55, 58, 63, 63, 67, 67, 69, 70, 72, 74, 75, 100, 100, 109, 113, 116, 117, 118, 124, 124, 125, 125, 128, 129, 133, 134, 135, 135, 135, 135, 137, 139, 139, 142, 145, 147, 149, 149, 151, 151, 152, 153, 154, 154, 155, 157, 157, 158, 160, 160, 166, 168, 172, 178, 179, 181, 181, 183, 183, 190, 191, 193, 193, 193, 193, 193, 196, 196, 197, 197, 197, 199, 202, 202, 203, 207, 207, 209, 209, 209, 211, 218, 218, 222, 222, 224, 225, 227, 228, 230, 231, 234, 236, 237, 239, 263, 268, 274, 276, 281, 282, 284, 293, 315, 319, 319, 320, 320, 321, 326, 329, 348, 348, 350, 350, 356, 359, 360, 362, 435, 436, 436, 436, 454, 454, 454, 454, 454, 454, 454, 454, 462, 463, 463, 463, 545, 554, 559, 567, 577, 578, 584, 634, 718, 722, 723, 726, 732, 734, 735, 738, 743, 744, 744, 746, 758, 785, 791, 794, 800, 802, 805, 809, 821, 822, 825, 836], "highest_longitudinal_frequency_at_gamma_cm-1": 842, "frequencies_at_zone_boundary_cm-1": {"q = (1/2, 0, 0)": [13, 13, 19, 19, 23, 23, 36, 36, 41, 41, 49, 49, 55, 55, 62, 62, 64, 64, 66, 66, 72, 72, 74, 74, 100, 100, 112, 112, 115, 115, 122, 122, 124, 124, 125, 125, 133, 133, 134, 134, 135, 135, 135, 135, 139, 139, 143, 143, 149, 149, 150, 150, 152, 152, 152, 152, 154, 154, 158, 158, 159, 159, 164, 164, 169, 169, 179, 179, 181, 181, 183, 183, 191, 191, 193, 193, 193, 193, 194, 194, 197, 197, 198, 198, 199, 199, 203, 203, 208, 208, 209, 209, 210, 210, 218, 218, 222, 222, 225, 225, 227, 227, 230, 230, 235, 235, 238, 238, 269, 269, 278, 278, 284, 284, 293, 293, 319, 319, 320, 320, 323, 323, 328, 328, 348, 348, 350, 350, 357, 357, 361, 361, 435, 435, 436, 436, 454, 454, 454, 454, 454, 454, 454, 454, 462, 462, 463, 463, 555, 555, 563, 563, 582, 582, 634, 634, 723, 723, 729, 729, 734, 734, 740, 740, 744, 744, 752, 752, 786, 786, 793, 793, 802, 802, 813, 813, 822, 822, 837, 837], "q = (0, 1/2, 1/2)": [20, 20, 25, 25, 28, 28, 29, 29, 53, 53, 56, 56, 69, 69, 74, 74, 76, 76, 81, 81, 81, 81, 90, 90, 92, 92, 92, 92, 96, 96, 98, 98, 104, 104, 106, 106, 119, 119, 123, 123, 128, 128, 130, 130, 149, 149, 149, 149, 156, 156, 156, 156, 160, 160, 161, 161, 183, 183, 185, 185, 196, 196, 197, 197, 199, 199, 200, 200, 205, 205, 205, 205, 232, 232, 233, 233, 233, 233, 234, 234, 251, 251, 253, 253, 255, 255, 255, 255, 256, 256, 257, 257, 282, 282, 283, 283, 284, 284, 285, 285, 288, 288, 290, 290, 296, 296, 298, 298, 302, 302, 302, 302, 319, 319, 319, 319, 350, 350, 350, 350, 428, 428, 429, 429, 433, 433, 433, 433, 436, 436, 436, 436, 444, 444, 444, 444, 449, 449, 449, 449, 457, 457, 458, 458, 587, 587, 588, 588, 630, 630, 632, 632, 639, 639, 639, 639, 726, 726, 727, 727, 730, 730, 732, 732, 753, 753, 753, 753, 758, 758, 759, 759, 763, 763, 764, 764, 779, 779, 779, 779], "q = (0, 1/2, 0)": [21, 21, 25, 25, 38, 38, 42, 42, 55, 55, 56, 56, 69, 69, 70, 70, 74, 74, 79, 79, 83, 83, 86, 86, 87, 87, 90, 90, 94, 94, 94, 94, 104, 104, 106, 106, 119, 119, 123, 123, 126, 126, 127, 127, 142, 142, 144, 144, 155, 155, 155, 155, 160, 160, 162, 162, 188, 188, 189, 189, 198, 198, 198, 198, 199, 199, 201, 201, 202, 202, 204, 204, 230, 230, 232, 232, 236, 236, 237, 237, 251, 251, 252, 252, 253, 253, 253, 253, 255, 255, 257, 257, 284, 284, 284, 284, 286, 286, 286, 286, 290, 290, 290, 290, 298, 298, 298, 298, 302, 302, 302, 302, 321, 321, 321, 321, 350, 350, 350, 350, 428, 428, 428, 428, 433, 433, 433, 433, 435, 435, 436, 436, 444, 444, 444, 444, 449, 449, 449, 449, 458, 458, 459, 459, 594, 594, 596, 596, 626, 626, 626, 626, 634, 634, 636, 636, 727, 727, 728, 728, 730, 730, 731, 731, 738, 738, 738, 738, 758, 758, 758, 758, 762, 762, 764, 764, 792, 792, 792, 792], "q = (1/2, 1/2, 0)": [23, 23, 23, 23, 40, 40, 40, 40, 55, 55, 55, 55, 70, 70, 70, 70, 77, 77, 77, 77, 84, 84, 84, 84, 88, 88, 88, 88, 94, 94, 94, 94, 105, 105, 105, 105, 121, 121, 121, 121, 126, 126, 126, 126, 143, 143, 143, 143, 155, 155, 155, 155, 161, 161, 161, 161, 188, 188, 188, 188, 198, 198, 198, 198, 200, 200, 200, 200, 203, 203, 203, 203, 231, 231, 231, 231, 237, 237, 237, 237, 251, 251, 251, 251, 253, 253, 253, 253, 256, 256, 256, 256, 284, 284, 284, 284, 286, 286, 286, 286, 290, 290, 290, 290, 298, 298, 298, 298, 302, 302, 302, 302, 321, 321, 321, 321, 350, 350, 350, 350, 428, 428, 428, 428, 433, 433, 433, 433, 436, 436, 436, 436, 444, 444, 444, 444, 449, 449, 449, 449, 458, 458, 458, 458, 595, 595, 595, 595, 626, 626, 626, 626, 635, 635, 635, 635, 727, 727, 727, 727, 730, 730, 730, 730, 738, 738, 738, 738, 758, 758, 758, 758, 763, 763, 763, 763, 792, 792, 792, 792], "q = (1/2, 1/2, 1/2)": [23, 23, 23, 23, 28, 28, 28, 28, 55, 55, 55, 55, 71, 71, 71, 71, 79, 79, 79, 79, 85, 85, 85, 85, 93, 93, 93, 93, 97, 97, 97, 97, 105, 105, 105, 105, 120, 120, 120, 120, 129, 129, 129, 129, 149, 149, 149, 149, 156, 156, 156, 156, 160, 160, 160, 160, 184, 184, 184, 184, 196, 196, 196, 196, 199, 199, 199, 199, 205, 205, 205, 205, 233, 233, 233, 233, 233, 233, 233, 233, 252, 252, 252, 252, 255, 255, 255, 255, 256, 256, 256, 256, 282, 282, 282, 282, 285, 285, 285, 285, 289, 289, 289, 289, 297, 297, 297, 297, 302, 302, 302, 302, 319, 319, 319, 319, 350, 350, 350, 350, 429, 429, 429, 429, 433, 433, 433, 433, 436, 436, 436, 436, 444, 444, 444, 444, 449, 449, 449, 449, 458, 458, 458, 458, 588, 588, 588, 588, 631, 631, 631, 631, 639, 639, 639, 639, 727, 727, 727, 727, 731, 731, 731, 731, 753, 753, 753, 753, 759, 759, 759, 759, 764, 764, 764, 764, 779, 779, 779, 779], "q = (0, 0, 1/2)": [24, 24, 34, 34, 35, 35, 36, 36, 41, 41, 46, 46, 56, 56, 58, 58, 61, 61, 69, 69, 70, 70, 76, 76, 103, 103, 112, 112, 118, 118, 121, 121, 123, 123, 129, 129, 131, 131, 135, 135, 137, 137, 138, 138, 140, 140, 143, 143, 149, 149, 151, 151, 151, 151, 155, 155, 155, 155, 156, 156, 157, 157, 162, 162, 171, 171, 174, 174, 181, 181, 183, 183, 190, 190, 191, 191, 195, 195, 196, 196, 197, 197, 198, 198, 204, 204, 204, 204, 207, 207, 208, 208, 211, 211, 214, 214, 223, 223, 224, 224, 230, 230, 232, 232, 233, 233, 234, 234, 266, 266, 273, 273, 283, 283, 295, 295, 314, 314, 319, 319, 322, 322, 326, 326, 348, 348, 349, 349, 357, 357, 359, 359, 436, 436, 436, 436, 454, 454, 454, 454, 454, 454, 454, 454, 462, 462, 463, 463, 542, 542, 566, 566, 593, 593, 626, 626, 717, 717, 730, 730, 731, 731, 743, 743, 752, 752, 769, 769, 776, 776, 789, 789, 802, 802, 817, 817, 820, 820, 836, 836], "q = (1/2, 0, 1/2)": [28, 28, 28, 28, 35, 35, 35, 35, 46, 46, 48, 48, 50, 50, 60, 60, 63, 63, 65, 65, 72, 72, 75, 75, 103, 103, 112, 112, 119, 119, 120, 120, 123, 123, 129, 129, 131, 131, 135, 135, 137, 137, 138, 138, 140, 140, 143, 143, 149, 149, 151, 151, 151, 151, 154, 154, 155, 155, 156, 156, 158, 158, 162, 162, 171, 171, 173, 173, 181, 181, 183, 183, 190, 190, 191, 191, 196, 196, 196, 196, 197, 197, 198, 198, 204, 204, 205, 205, 205, 205, 208, 208, 212, 212, 213, 213, 223, 223, 224, 224, 231, 231, 231, 231, 233, 233, 234, 234, 268, 268, 271, 271, 283, 283, 295, 295, 314, 314, 318, 318, 324, 324, 325, 325, 348, 348, 349, 349, 357, 357, 358, 358, 436, 436, 436, 436, 454, 454, 454, 454, 454, 454, 454, 454, 462, 462, 463, 463, 544, 544, 562, 562, 595, 595, 626, 626, 717, 717, 730, 730, 731, 731, 740, 740, 759, 759, 762, 762, 780, 780, 788, 788, 802, 802, 815, 815, 822, 822, 836, 836]}, "dispersion_cm-1": {"(ζ, 0, 0)": {"ζ = 0": [0, 0, 0, 23, 30, 32, 35, 36, 37, 46, 48, 49, 51, 55, 58, 63, 63, 67, 67, "…", 815, 821, 822, 836, 837], "ζ = 1/4*": [7, 9, 11, 20, 27, 30, 33, 38, 41, 43, 44, 52, 53, 55, 58, "…", 815, 821, 822, 837, 837], "ζ = 1/2": [13, 13, 19, 19, 23, 23, 36, 36, 41, 41, 49, 49, 55, 55, 62, 62, 64, 64, 66, 66, 72, 72, 74, 74, 100, 100, 112, 112, 115, 115, "…", 793, 793, 802, 802, 813, 813, 822, 822, 837, 837]}, "(0, ζ, 0)": {"ζ = 0": [0, 0, 0, 23, 30, 32, 35, 36, 37, 46, 48, 49, 51, 55, 58, 63, 63, 67, 67, "…", 809, 821, 822, 825, 836], "ζ = 1/4*": [43, 45, 47, 48, 50, 54, 54, 57, 61, 62, 65, 66, 84, 85, 89, "…", 785, 802, 804, 805, 806], "ζ = 1/2": [21, 21, 25, 25, 38, 38, 42, 42, 55, 55, 56, 56, 69, 69, 70, 70, 74, 74, 79, 79, 83, 83, 86, 86, 87, 87, 90, 90, 94, 94, "…", 758, 758, 762, 762, 764, 764, 792, 792, 792, 792]}, "(0, 0, ζ)": {"ζ = 0": [0, 0, 0, 23, 30, 32, 35, 36, 37, 46, 48, 49, 51, 55, 58, 63, 63, 67, 67, "…", 821, 822, 824, 825, 842], "ζ = 1/4*": [12, 15, 18, 25, 32, 35, 37, 39, 45, 45, 47, 48, 48, 55, 57, "…", 818, 819, 824, 831, 841], "ζ = 1/2": [24, 24, 34, 34, 35, 35, 36, 36, 41, 41, 46, 46, 56, 56, 58, 58, 61, 61, 69, 69, 70, 70, 76, 76, 103, 103, 112, 112, 118, 118, "…", 789, 789, 802, 802, 817, 817, 820, 820, 836, 836]}}, "density_of_states": {"bin_width_cm-1": 50, "percent_of_modes": [3, 10, 15, 12, 11, 10, 8, 3, 5, 4, 1, 3, 3, 0, 6, 6, 2]}, "mean_frequency_cm-1": 314, "mean_frequency_by_element_cm-1": {"Ti": 357, "F": 303}, "debye_temperature_of_the_mean_frequency_K": 602, "widest_gap_cm-1": 22, "branch_groups": [{"branches": 156, "range_cm-1": [0, 694], "kinetic_energy_percent": {"F": 81, "Ti": 19}}, {"branches": 24, "range_cm-1": [716, 842], "kinetic_energy_percent": {"F": 72, "Ti": 28}}], "zero_point_energy_meV_per_atom": 58.3, "vibrational_free_energy_meV_per_atom": {"50 K": 58, "100 K": 55, "200 K": 42, "298 K": 21, "600 K": -82, "1000 K": -274}, "vibrational_entropy_J_per_K_mol_atoms": {"50 K": 2.5, "100 K": 7.6, "200 K": 17.1, "298 K": 24.4, "600 K": 39.8, "1000 K": 52.0}, "isochoric_heat_capacity_J_per_K_mol_atoms": {"50 K": 4.6, "100 K": 10.4, "200 K": 16.8, "298 K": 20.0, "600 K": 23.3, "1000 K": 24.3}, "isochoric_specific_heat_at_298_K_J_per_g_K": 0.807, "mean_on_site_force_constant_N_per_m": {"Ti": 518, "F": 156}, "rms_displacement_along_one_axis_at_298_K_Å": null, "rms_displacement_along_one_axis_at_0_K_Å": null, "rms_displacement_by_axis_at_298_K_Å": null}, "measured": ["Measured: heat capacity 114.3 J/(mol K), or 22.86 J/(K·mol of atoms) (298.15 K).", "Measured: heat capacity 114.27 J/(mol K) (298 K).", "Measured: standard entropy 131 J/(mol K), or 26.2 J/(K·mol of atoms) (298 K).", "Measured: standard entropy 134 J/(mol K), or 26.8 J/(K·mol of atoms) (298.15 K).", "Measured: standard entropy 131 J/(mol K) (298 K)."], "structure": {"cell": {"a": 22.131, "b": 3.859, "c": 9.401}, "sites": [["Ti", "4c", 0.0732, 0.25, 0.1434], ["Ti", "4c", 0.0983, 0.25, 0.5522], ["Ti", "4c", 0.2366, 0.25, 0.297], ["F", "4c", 0.0242, 0.25, 0.6169], ["F", "4c", 0.0694, 0.25, 0.3549], ["F", "4c", 0.0895, 0.25, 0.9633], ["F", "4c", 0.1386, 0.25, 0.7114], ["F", "4c", 0.1606, 0.25, 0.1847], ["F", "4c", 0.1769, 0.25, 0.4511], ["F", "4c", 0.2715, 0.25, 0.7992], ["F", "4c", 0.2753, 0.25, 0.1348], ["F", "4c", 0.296, 0.25, 0.4189], ["F", "4c", 0.3997, 0.25, 0.0345], ["F", "4c", 0.4218, 0.25, 0.6605], ["F", "4c", 0.4943, 0.25, 0.365]], "relaxed_in": "r²SCAN+rVV10", "starting_structure": "a calculated one from the Materials Project"}, "ground_state": {"method": "r²SCAN+rVV10", "program": "dft", "energy_above_hull_meV_per_atom": 9, "magnetic_order": "none"}, "notes_on_the_results": {"notes": ["The mode of 13 cm⁻¹ at q = (1/2, 0, 0) is within the calculation's noise of zero, and so might be imaginary.", "The zone's boundary is listed only where a wave doubles the cell. The softest mode there has 61% of its kinetic energy on F and 39% on Ti, and moves the atoms mostly along c.", "A mode at Γ or on the zone's boundary is too soft, beside the calculation's noise, to be sure of its frequency or that it's real, so the displacements are unsettled and may be far off, and the sums at 50 to 200 K are less sure than the rest.", "The remaining notes are on the crystal's structure and ground state.", "The crystal lies 9 meV per atom above another structure of this formula, one from our own calculations in space group P-42_1m."]}, "run_times": {"this_property": ["r²SCAN+rVV10 single point, 247 runs: from 20 s (60 atoms, 32 k-points) to 1.7 min (120 atoms, 16 k-points) on 16 vCPUs, summing to 4.5 h.", "r²SCAN DFPT permittivity and Born charges with their ground state (60 atoms, 12 k-points, further k-points of its own for the field's response): 75 s on 16 vCPUs (AMD EPYC).", "phonopy, phonon spectrum and thermal properties from given force constants (60 atoms): 17 s on 4 vCPUs (AMD EPYC).", "phonopy, phonon density of states from given force constants (60 atoms): 5 s on 4 vCPUs (AMD EPYC).", "phonopy, phonon dispersion from given force constants (60 atoms): 3 s on 4 vCPUs (AMD EPYC).", "Together these used 72 vCPU-hours."]}}